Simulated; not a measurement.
{"formula": "Ni4PtCu4", "space_group": "I4/mmm", "property": "orbital make-up of the electronic states", "method": {"name": "r²SCAN, with Löwdin's projections of the states", "program": "our DFT code", "known_error": "In our tests on 61 crystals, our DFT code and VASP agreed within 0.05 eV on a centre and 1 point on a share nine times in ten, but another choice of orbitals often changes a share by 10 to 60% of itself, and typically moves a centre by 0.1 eV, or by 0.3 for an early metal's d and 0.7 for a metal's p."}, "notes": ["Our DFT code projects the states on free atoms' orbitals, made orthogonal by Löwdin's method, and our own script averages over energy, so counts and shares are approximate.", "A shell's centre is the mean energy of the middle 80% of its filled states, over all its element's atoms, and its marks are the means around their 10% and 90% points. Its count includes its share of the bonds, so a formally empty shell has one too.", "Energies are from the Fermi level, and states are counted down to −12 eV. A shell may have gaps between its marks, so its centre is a mean and needn't be a level. Weight in a distant band can pull a mark far out, and the centre too.", "Densities of states are of both spins, and are converged to about 5%, except beside narrow peaks and in dips. Those at the Fermi level are averaged over about 0.1 eV, so beside a steep edge they take in its tail.", "The rest of the states lies in shells that aren't named, such as most elements' outer s, or in no orbital, as between the atoms. Most metals' empty p shells aren't projected on, so their neighbours' counts and shares take in part of that weight.", "These states are calculated without spin–orbit coupling, which would split Pt 5d."], "caution": "The crystal's structure or ground state is in some doubt; see the notes after the results.", "structure": {"cell": {"a": 7.608, "c": 3.57}, "sites": [["Ni", "8h", 0.3295, 0.3295, 0], ["Pt", "2a", 0, 0, 0], ["Cu", "8i", 0.336, 0, 0]], "relaxed_in": "r²SCAN", "starting_structure": "a calculated one from the Alexandria database"}, "values": {"filled_shells": {"Ni 3d": {"electrons_per_atom": 8.9, "centre_eV": -1.64, "lower_mark_eV": -3.9, "upper_mark_eV": -0.4}, "Pt 5d": {"electrons_per_atom": 9.1, "centre_eV": -3.69, "lower_mark_eV": -5.5, "upper_mark_eV": -0.7}, "Cu 3d": {"electrons_per_atom": 9.8, "centre_eV": -2.86, "lower_mark_eV": -4.4, "upper_mark_eV": -1.3}}, "states_at_the_fermi_level_per_eV_per_atom": 0.78, "mean_states_per_eV_per_atom_in_ranges_from_the_fermi_level": {"−1.5 to 0 eV": 1.92, "−0.3 to 0 eV": 1.22, "0 to 0.3 eV": 0.58, "0 to 1.5 eV": 0.4}, "shares_at_the_fermi_level_percent": {"Ni 3d": 71, "Cu 3d": 10, "Pt 5d": 7, "the rest": 12}, "states_at_the_fermi_level_per_eV_per_atom_of_its_element": {"Ni 3d": 1.25, "Pt 5d": 0.48, "Cu 3d": 0.18}}, "ground_state": {"method": "r²SCAN", "program": "our DFT code", "energy_above_hull_meV_per_atom": 81, "magnetic_order": "antiferromagnetic"}, "notes_on_the_results": {"notes": ["Within 1.5 eV of the Fermi level the density of states, per eV and atom and averaged over about 0.1 eV, is highest (2.33) at −0.70 eV. Within 1.5 eV of the Fermi level it is lowest (0.23) at +1.30 eV.", "The remaining notes are on the crystal's structure and ground state.", "DFT often gives a metal weak moments that the real one lacks, so this one's may not be real.", "In its magnetic order, a distortion shifts atoms by up to 0.01 Å, which is averaged out in the structure that is given."]}, "run_times": {"this_property": ["Our DFT code, r²SCAN single point with density of states (18 atoms, 250 k-points, 1,458-point k-mesh for the density of states, spin-polarised): 2.7 min on 16 vCPUs (AMD EPYC)."]}}